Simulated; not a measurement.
{"formula": "Ba4Nb14O23", "space_group": "Cmmm", "property": "barrier to an atom's migration", "of": {"atom": "O", "mechanism": "vacancy", "path": "the easiest that leads in all three directions"}, "method": {"name": "r²SCAN in a supercell, on paths from nudged elastic bands in the learned potential PET-MAD", "program": "The DFT code, with UPET 0.3.1 and ASE 3.30 for the paths", "known_error": ""}, "notes": ["The barrier is the least energy, above the lowest form of one isolated vacancy, at which the hops that were found join into one network in three directions. The energy to make the vacancy, its binding to other defects, and zero-point motion are left out.", "The supercell has 123 atoms and repeats every 12.1 Å, with the crystal's lattice held. The vacancy is neutral, since the crystal is a metal.", "The potential's own figures come from structures that the learned potential PET-MAD relaxed and DFT didn't. The potential was trained on r²SCAN.", "The limiting hop is that of DFT's path, and needn't be the one that sets the potential's own barrier.", "Within one search, any second potential only recalculates the energies, with no atom moved, and its figures aren't given here.", "An element's sites are numbered in the order in which the structure lists them.", "The search follows a limited number of forms and hops, and can miss a lower path.", "Fixed settings of the search for hops, unless a run says otherwise: BFGS relaxes the defect's forms to 0.015 eV/Å or for 150 steps, whichever comes first. Each hop is first relaxed halfway along, in up to 5 of the roomiest ways past the atoms in between. Only hops that may bear on a barrier, and a few more, get a band, by one of those ways. Another way gets one only if its middle lies below that band's top, so a lower way can be missed. A band starts with 5 to 9 images between its ends, and has springs of 1 eV/Å² and the improved tangent. FIRE moves it to 0.3 eV/Å or for 25 steps, and then, with its top image climbing and looser limits for the others, to 0.04 eV/Å or for 80 steps. A band that passes a resting place is split there. A top image that hasn't settled is then moved on its own, by BFGS. A hop is given up if its ends relax to other places, if over 0.12 eV/Å is left on its top image, or if an atom jumps over 2.2 Å between images. In a larger cell BFGS relaxes each form and saddle to 0.01 eV/Å or for 110 steps, with a saddle kept from moving along its unstable mode, or along its band if none is found. It counts as lost there if its fastest atom's distance to one of its 4 nearest neighbours changes by over 0.3 Å. Any band still running 120 minutes into the search is stopped, and so is any relaxation at 180 minutes.", "Fixed settings of the denser bands in PET-MAD: up to 12 hops that still have no saddle, and may decide the easiest path or the barrier that was asked for, get such bands from two starts, and keep the lower. Those have 7 to 35 images between their ends, whatever number the run has set, and springs of 5 eV/Å². FIRE moves them whole for up to 250 steps, and only then do their top images climb, by BFGS. They are given up 220 minutes into the search, and in this potential the search's other two limits on time are 180 minutes longer than usual.", "Fixed settings of DFT's correction of a hop: it takes up to 10 quasi-Newton steps, which start from the potential's force constants and move no atom over 0.2 Å. They end once the next is predicted to change the energy by under 0.02 eV, or 0.06 after the last that is allowed, and that change is added. A saddle whose first forces reach 0.15 eV/Å (rms) is also tested by a step off it, if any step is left."], "caution": "Some of these results are doubtful; see the notes after them.", "structure": {"cell": {"a": 12.471, "b": 20.834, "c": 4.154}, "sites": [["Ba", "8p", 0.1692, 0.3981, 0], ["Nb", "2a", 0, 0, 0], ["Nb", "2c", 0.5, 0, 0.5], ["Nb", "4h", 0.1632, 0, 0.5], ["Nb", "4i", 0, 0.2034, 0], ["Nb", "4j", 0, 0.099, 0.5], ["Nb", "4j", 0, 0.2975, 0.5], ["Nb", "8q", 0.1597, 0.201, 0.5], ["O", "2b", 0.5, 0, 0], ["O", "4g", 0.1706, 0, 0], ["O", "4h", 0.339, 0, 0.5], ["O", "4i", 0, 0.1002, 0], ["O", "4i", 0, 0.3039, 0], ["O", "4j", 0, 0.4045, 0.5], ["O", "8p", 0.1668, 0.1962, 0], ["O", "8q", 0.1665, 0.3013, 0.5], ["O", "8q", 0.1699, 0.0996, 0.5]], "relaxed_in": "r²SCAN", "starting_structure": "a measured one from the Crystallography Open Database"}, "values": {"barrier_in_all_three_directions_eV": 2.7, "hops_calculated_in_DFT": [{"between": "O8 and O6", "length_Å": 2.99, "direction": "in the ab plane", "saddle_above_the_lowest_form_eV": 1.61}, {"between": "O3 and O9", "length_Å": 2.96, "direction": "in the ab plane", "saddle_above_the_lowest_form_eV": 2.0}, {"between": "O8 and O7", "length_Å": 3.02, "direction": "in the bc plane", "saddle_above_the_lowest_form_eV": 2.68}, {"between": "O7 and O9", "length_Å": 2.89, "saddle_above_the_lowest_form_eV": 2.7}], "energy_above_the_lowest_form_eV": {"O8": 0.0, "O6": 0.02, "O3": 0.03, "O1": 0.69}, "neighbours_of_the_moving_atom": {"at_the_limiting_saddle": "2 Nb at 1.91 to 2.23 Å, 1 more Nb at 2.54 Å and 1 Ba at 2.70 Å", "nearest_other_atom_there": "O at 2.48 Å", "nearest_Nb_there_had_they_not_moved": "1.70 to 2.29 Å", "nearest_Nb_when_it_is_on_its_lattice_site": "3 at 2.08 to 2.12 Å"}, "by_the_learned_potential_alone": {"barrier_in_all_three_directions_without_size_correction_eV": null, "energies_along_the_limiting_hop_without_size_correction_eV": [0.71, 1.4, 2.1, 2.01, 1.94, 1.37, 0.78], "limiting_hop_bows_by_Å": 0.4}}, "ground_state": {"method": "r²SCAN", "program": "dft", "energy_above_hull_meV_per_atom": 0, "magnetic_order": "none"}, "notes_on_the_results": {"notes": ["As the potential relaxes it in this supercell, without DFT, the vacancy is lowest at O3. It is 0.01 eV higher at O6, 0.28 eV higher at O8, 0.28 eV higher at O1 and 0.66 eV higher at O4.", "The potential's figures are counted from its own lowest form, which it puts 0.28 eV below the one that is lowest in r²SCAN.", "The path also needs 1 other kind of hop, with a lower saddle, which this calculation left to the potential.", "The barrier isn't corrected for the strain between the defect and its periodic copies, which is often worth 0.1 eV. The potential's correction, from a cell of 246 atoms (12.5 Å), wasn't applied, since the potential misses r²SCAN's energy for a form or saddle here by over 0.2 eV. The potential's own barrier is about the same in both cells, at 2.12 and 2.14 eV.", "On the potential's vacancy and saddle, r²SCAN found forces of 0.20 eV/Å (rms). Relaxing them in r²SCAN moved atoms by up to 0.20 Å. That took 3 steps for the vacancy and 6 steps for the saddle.", "Of 44 candidate hops, the potential has a finished band for 11. The search dropped 6 of the 44 beforehand, for lying over about 5 eV halfway or for sliding to another resting place. With no correction for the cell's size, it has the limiting hop's top at 2.10 eV. The lowest hops that this calculation left to the potential are one from O6 to O3, of 2.83 Å in the ab plane, with its top at 0.43 eV; one from O6 to O1, of 2.88 Å in the bc plane, at 0.68 eV; one from O3 to O1, of 2.89 Å in the ac plane, at 0.76 eV. Those with no finished band include one from O9 to O2, of 2.94 Å in the bc plane, whose roughly relaxed middle lies at 2.40 eV.", "The easiest path, which crosses the crystal along c, takes 1.01 eV, by a calculation that rests partly on structures which only the potential relaxed.", "The potential's own barrier has no value, since the vacancy's forms shift against each other by 0.28 eV between supercells of 123 and 246 atoms. Taken as they stand, its energies give 2.12 eV in this supercell."]}, "run_times": {"this_property": ["The learned potential PET-MAD, relaxations and nudged elastic bands for a vacancy's hops, then single points of the smaller cell in PET-OMat (122 atoms, at least 11 paths, minima and saddles relaxed again with 245 atoms): 35 min on 16 vCPUs (AMD EPYC).", "The learned potential PET-MAD, finite-difference Hessian to precondition DFT's steps, 8 runs (122 atoms): 3.3 to 3.5 min each on 4 vCPUs (AMD EPYC), summing to 27 min.", "r²SCAN single point, 48 runs (122 atoms, 36 k-points): 73 s to 4.6 min each on 16 vCPUs (AMD EPYC), summing to 2.5 h.", "Together these used 51 vCPU-hours."]}}